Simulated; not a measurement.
{"formula": "ThO2", "space_group": "Pnma", "property": "effective masses", "method": {"name": "r²SCAN without spin–orbit coupling or phonons, as the bare bands' conductivity masses, averaged over each edge's carriers at 300 K", "program": "The DFT code and BoltzTraP2 26.3.1", "known_error": "We have no test on the bands of thorium, whose masses depend strongly on the functional."}, "notes": ["A carrier's mass is the harmonic mean over directions.", "The distance to the next band is the least at one k-point, among the states within 0.1 eV of the edge.", "In reality an actinide's 5f bands are much changed by spin–orbit coupling and by correlation, which are left out, so the figures for any edge that is made of them are only a rough guide.", "The remaining notes are on the crystal's structure and ground state.", "A real form can lie above another if it is made at high pressure or temperature. DFT can also misrank two forms, as r²SCAN puts rutile above anatase, and hcp Co above bcc.", "The gap in r²SCAN is typically 20 to 30% too narrow, by our tests."], "values": {"electron_mass_mₑ": 1.8, "electron_masses_by_direction_mₑ": {"along a": 1.4, "along c": 1.9, "along b": 2.2}, "electron_density_of_states_mass_mₑ": 1.8, "effective_density_of_conduction_states_at_300_K_per_cm3": 6.2e+19, "conduction_bottom_at": "Γ", "distance_to_the_next_conduction_band_eV": 0.4, "hole_mass_mₑ": 1.8, "hole_masses_by_direction_mₑ": {"along c": 1.3, "along b": 1.7, "along a": 3.3}, "hole_density_of_states_mass_mₑ": 2.2, "effective_density_of_valence_states_at_300_K_per_cm3": 8e+19, "valence_top_at": "Γ", "distance_to_the_next_valence_band_eV": 0.07}, "structure": {"cell": {"a": 6.155, "b": 3.765, "c": 7.109}, "sites": [["Th", "4c", 0.2486, 0.25, 0.1], ["O", "4c", 0.0177, 0.25, 0.8418], ["O", "4c", 0.1381, 0.25, 0.4246]], "relaxed_in": "r²SCAN", "starting_structure": "a calculated one from the Materials Project"}, "ground_state": {"method": "r²SCAN", "program": "dft", "energy_above_hull_meV_per_atom": 134, "magnetic_order": "none"}, "notes_on_the_results": {"notes": ["The remaining notes are on the crystal's structure and ground state.", "The crystal lies 134 meV per atom above another structure of this formula, a measured one (COD 1541590) in space group Fm-3m."]}, "run_times": {"this_property": ["r²SCAN single point with band energies, 3 runs (12 atoms, 60 k-points): from 8 s (bands at 1 k-point) to 15 s (bands at 69 k-points) on 4 vCPUs (AMD EPYC), summing to 33 s.", "r²SCAN single point with band energies, 4 runs (12 atoms, 60 k-points): from 10 s (bands at 273 k-points) to 12 s (bands at 320 k-points) on 16 vCPUs (AMD EPYC), summing to 43 s.", "BoltzTraP2, band interpolation and Boltzmann transport (12 atoms, 6 bands, 607 irreducible k-points): 32 s on 4 vCPUs (Intel Xeon).", "Together these used 16 vCPU-minutes."]}}